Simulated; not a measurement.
{"formula": "LiTaO3", "space_group": "Pnma", "property": "point defect", "of": {"defect": "W on Ta's site"}, "method": {"name": "DD-RSH-CAM supercell at one k-point, with the atoms held where r²SCAN left them after a search in PBEsol, and corrected for its size", "program": "VASP 6.6.1, with our DFT code for the band gap and the permittivities, and pydefect 0.10.1 for the correction", "known_error": "Seventeen donors' levels were 0.19 eV from measured ones on average, but the six deeper than 0.1 eV were 0.4 off and the worst 1.7."}, "notes": ["Charges from +1 to −1 were calculated, in a supercell of 80 atoms whose images lie 9.9 Å apart. There, at one mean-value k-point, away from Γ, VASP relaxed eleven defect structures with PBEsol, and then, with r²SCAN, the best at each charge that the defect held. A relaxation stops, often at its first step in the second functional, once it is predicted to gain under 4 meV more in the first or 8 meV in the second, and that gain is counted. One that runs out of steps may have up to 50 meV left. The size correction (after Kumagai and Oba) uses a static permittivity of 19 to 76 by axis.", "Where W has a partly filled d or f shell, its levels are less sure, since its structures and spins come from semilocal functionals, and a hybrid too can misplace such a shell.", "Each charge's spin was chosen at a k-point that splits degenerate levels, and in PBEsol unless another came close there, so a higher one may be the true one. Only the nearest neighbours are listed, so longer bonds may be left out.", "Spin–orbit coupling is left out, though it is strong in the 5d shell of W, so any level or spin that involves that shell is less sure.", "The remaining notes are on the crystal's structure and ground state.", "In a wide-gap oxide of Ti, V, Nb, Ta, Mo or W, the gap in r²SCAN is typically 0 to 15% below the measured edge of absorption, by our tests."], "values": {"host_band_gap_eV": 5.43, "stable_charges": [1, 0, -1], "transition_levels": [{"charges": "+1/0", "above_valence_band_eV": 3.73, "below_conduction_band_eV": 1.7}, {"charges": "0/-1", "above_valence_band_eV": 4.63, "below_conduction_band_eV": 0.8}]}, "structure": {"cell": {"a": 5.076, "b": 8.499, "c": 4.702}, "sites": [["Li", "4a", 0, 0, 0], ["Ta", "4c", 0.0564, 0.25, 0.4431], ["O", "4c", 0.3917, 0.25, 0.6924], ["O", "8d", 0.2022, 0.6023, 0.7068]], "relaxed_in": "r²SCAN", "starting_structure": "a calculated one from the Materials Project"}, "ground_state": {"method": "r²SCAN", "program": "our DFT code", "energy_above_hull_meV_per_atom": 111, "magnetic_order": "none"}, "notes_on_the_results": {"notes": ["VASP then ran DD-RSH-CAM on three of the defect's structures and on the perfect cell, with the atoms held. Those are the states that were stable in r²SCAN or might become so, with any other spin that lay lowest in PBEsol but that neither of the two could hold, and the hybrid hasn't tested any other charge. The valence-band top is the perfect cell's highest level, moved by r²SCAN's step from its k-point to the true top, and the gap of 5.4 eV is DD-RSH-CAM's by our DFT code. These values leave out spin–orbit coupling, which hardly changes the ground state's gap. DD-RSH-CAM's share of exact exchange falls from 100% at short range to 22% at long range, which is the inverse of the crystal's electronic permittivity, and is half way between at 0.3 Å. Where a band edge is made of d levels whose shell isn't full, DD-RSH-CAM's gap can be far too wide: by 1 to 3 eV in the monoxides from MnO to NiO (Liu et al., 2020, J. Phys.: Condens. Matter 32, 015502). In our tests it is 0.7 eV too wide in TiO₂, whose shell is empty, and in LiCoO₂, whose cobalt has no moment, it is 6.5 eV where HSE06 gives 4.2.", "As the Fermi level rises through the gap, the defect's charge goes from +1 to 0, then −1. (+1/0) lies 3.73 eV above the valence-band top and 1.70 eV below the conduction-band bottom. (0/−1) lies 4.63 eV above the valence-band top and 0.80 eV below the conduction-band bottom.", "Counting from the valence-band top, the study from r²SCAN's energies, in HSE06's gap of 4.2 eV, has (+1/0) at 3.28 eV; (0/−1) at 4.05 eV. That puts (+1/0) 0.96 eV and (0/−1) 0.19 eV below HSE06's conduction-band bottom.", "At a charge of +1, it has 6 O at 1.83 to 2.01 Å, where Ta had 6 O at 1.91 to 2.08 Å. At a charge of 0, with one unpaired electron and 89% of the atoms' spin on one W, it has 6 O at 1.86 to 2.06 Å, where Ta had 6 O at 1.91 to 2.08 Å. At a charge of −1, with two unpaired electrons and 89% of the atoms' spin on one W, it has 6 O at 1.95 to 2.10 Å, where Ta had 6 O at 1.91 to 2.08 Å.", "The remaining notes are on the crystal's structure and ground state.", "The crystal lies 111 meV per atom above another structure of this formula, a measured one (COD 2101846) in space group R3c."]}, "run_times": {"this_property": ["Our DFT code, r²SCAN DFPT permittivity and Born charges with their ground state (20 atoms, 48 k-points, further k-points of its own for the field's response): 10 s on 16 vCPUs (AMD EPYC).", "Our DFT code, RPA@r²SCAN dielectric matrix at one q-point with its ground state (20 atoms, 4 k-points, 846 empty bands, 150 eV screening cutoff): 29 s on 16 vCPUs (Intel Xeon).", "Our DFT code, DD-RSH-CAM single point (20 atoms, 32 k-points): 65 s on 16 vCPUs (Intel Xeon).", "Our DFT code, r²SCAN single point (20 atoms, 48 k-points): 11 s on 4 vCPUs (AMD EPYC).", "Our DFT code, HSE06 single point (20 atoms, 32 k-points): 26 s on 16 vCPUs (AMD EPYC).", "Our DFT code, r²SCAN single point with band energies (20 atoms, 108 k-points, bands at 4 k-points): 16 s on 4 vCPUs (Intel Xeon Platinum 8488C).", "Our DFT code, r²SCAN DFPT Γ-point phonons, permittivity and Born charges with their ground state (20 atoms, 48 k-points, 192-point k-mesh for the field's response in a reduced basis): 4.0 min on 16 vCPUs (AMD EPYC).", "pydefect, finite-size charge corrections, 13 runs: 2 to 3 s each on 4 vCPUs (AMD EPYC), summing to 28 s.", "Its runs, timed or not, include those on the perfect crystal, and the semilocal search for the defect's structures."]}}